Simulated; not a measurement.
{"formula": "LaCu2", "space_group": "I4_1/amd", "property": "relaxed structure and formation energy", "method": {"name": "r²SCAN", "program": "dft", "known_error": "On alloys and other crystals with few anions or none in our tests, it missed measured formation enthalpies by 0.05 eV per atom and volumes by 1.5% on average. Its competing phases and elements may have used any of our builds. Put on one zero, their energies agreed within 0.13 meV per atom in nine of ten, but about one magnetic run in fifty ended in another state."}, "notes": ["A learned potential took the relaxation's first steps, and DFT finished it. No distortion of lower symmetry was looked for, except any that an order of spins or orbitals brings, so the crystal may be unstable against one.", "The hull is built from a list of measured and predicted phases of these elements, in the same method. Most of those were relaxed by a learned potential and then loosely by DFT, which in a few left the potential's cell as it was.", "In our tests the cohesive energies of 22 transition metals missed by 0.4 eV per atom on average, and a compound carries its elements' errors in proportion.", "The states at the Fermi level are averaged over about 0.1 eV.", "The formation energy is relative to double hcp La and fcc Cu."], "structure": {"origin_choice": 2, "cell": {"a": 4.026, "c": 15.433}, "sites": [["La", "4a", 0, 0.75, 0.125], ["Cu", "8e", 0, 0.25, 0.2938]], "relaxed_in": "r²SCAN", "before_relaxation": {"source": "a calculated one from the Alexandria database", "space_group": "I4_1/amd", "origin_choice": 2, "cell": {"a": 4.026, "c": 15.662}, "sites": [["La", "4a", 0, 0.75, 0.125], ["Cu", "8e", 0, 0.25, 0.2946]]}}, "values": {"formation_energy_eV_per_atom": -0.183, "energy_above_hull_meV_per_atom": 11, "cohesive_energy_eV_per_atom": 4.09, "band_gap_eV": 0.0, "states_at_fermi_level_per_eV_per_atom": 0.61, "unenhanced_sommerfeld_coefficient_mJ_per_K2_per_mol_of_atoms": 1.44, "density_g_per_cm3": 7.06, "volume_Å3_per_atom": 20.85, "magnetic_order": "none", "dimensions_of_bonding": 3, "is_polar": false, "nearest_neighbours_Å": {"Cu–Cu": 2.43, "La–Cu": 3.11}, "neighbours": {"La": "12 Cu (8 at 3.11 and 4 at 3.29 Å) and 4 La at 4.03 Å", "Cu": "3 Cu (2 at 2.43 and 1 at 2.51 Å) and 6 La (4 at 3.11 and 2 at 3.29 Å)"}, "lowest_mixture_of_other_formulas": [{"formula": "La2Cu3", "space_group": "Cmcm", "share_of_atoms": 0.714, "formation_energy_eV_per_atom": -0.173, "structure_is_from": "Alexandria"}, {"formula": "LaCu5", "space_group": "P6/mmm", "share_of_atoms": 0.286, "formation_energy_eV_per_atom": -0.137, "structure_is_from": "the Materials Project"}], "energy_above_that_mixture_meV_per_atom": -21}, "measured": ["Measured on LaCu2 (P6/mmm): volume 20.76 Å³/atom (diffraction)."], "notes_on_the_results": {"notes": ["The crystal lies 11 meV per atom above another structure of this formula, a measured one (COD 1524225) in space group P6/mmm. That structure has a formation energy of −0.195 eV per atom and 20.7 Å³ per atom, and is listed with 3 atoms in its primitive cell. On its own mesh of k-points, that structure's gap is zero in r²SCAN.", "No lower state came from starting with parallel or opposed spins."]}, "run_times": {"relaxation_and_ground_state": ["The learned potential PET-MAD, first guess at the structure, which DFT may not use (6 atoms): 12 s on 4 vCPUs (AMD EPYC).", "r²SCAN single point, 9 runs: from 6 s (6 atoms, 243 k-points, spin-polarised, light settings) to 25 s (12 atoms, 144 k-points, spin-polarised, light settings) on 4 vCPUs (AMD EPYC), summing to 94 s.", "r²SCAN single point, 3 runs (12 atoms, 144 k-points, spin-polarised, light settings): 11 to 13 s each on 16 vCPUs (AMD EPYC), summing to 36 s.", "r²SCAN relaxation (6 atoms, 400 k-points, 5 steps): 13 s on 4 vCPUs (AMD EPYC).", "r²SCAN single point with band energies (6 atoms, 400 k-points, bands at 172 k-points): 13 s on 4 vCPUs (AMD EPYC).", "Together these used 18 vCPU-minutes."]}}